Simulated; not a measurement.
{"formula": "Sr3Mg3Ag8", "space_group": "Immm", "property": "relaxed structure and formation energy", "method": {"name": "r²SCAN", "program": "dft", "known_error": "On alloys and other crystals with few anions or none in our tests, it missed measured formation enthalpies by 0.05 eV per atom and volumes by 1.5% on average. Its competing phases and elements may have used any of our builds. Put on one zero, their energies agreed within 0.13 meV per atom in nine of ten, but about one magnetic run in fifty ended in another state."}, "notes": ["A learned potential took the relaxation's first steps, and DFT finished it. No distortion of lower symmetry was looked for, except any that an order of spins or orbitals brings, so the crystal may be unstable against one.", "The hull is built from a list of measured and predicted phases of these elements, in the same method. Most of those were relaxed by a learned potential and then loosely by DFT, which in a few left the potential's cell as it was.", "In our tests the cohesive energies of 22 transition metals missed by 0.4 eV per atom on average, and a compound carries its elements' errors in proportion.", "The states at the Fermi level are averaged over about 0.1 eV.", "A label such as Sr1 counts that element's sites, in the structure's order.", "The formation energy is relative to fcc Sr (ferromagnetic in r²SCAN, unlike the real metal; the moments lower that metal by about 8 meV per Sr atom), hcp Mg and fcc Ag.", "Our list of phases has no other structure of this formula, so none was compared."], "values": {"formation_energy_eV_per_atom": -0.214, "energy_above_hull_meV_per_atom": 41, "cohesive_energy_eV_per_atom": 2.6, "band_gap_eV": 0.0, "states_at_fermi_level_per_eV_per_atom": 0.38, "unenhanced_sommerfeld_coefficient_mJ_per_K2_per_mol_of_atoms": 0.89, "density_g_per_cm3": 6.02, "volume_Å3_per_atom": 23.62, "magnetic_order": "none", "dimensions_of_bonding": 3, "is_polar": false, "nearest_neighbours_Å": {"Mg–Ag": 2.78, "Sr–Ag": 3.28}, "neighbours": {"Sr1": "12 Ag (4 at 3.34 and 8 at 3.66 Å), 4 Mg at 3.74 Å and 2 Sr at 4.12 Å", "Sr2": "12 Ag at 3.28 to 3.63 Å, 4 Mg (2 at 3.57 and 2 at 3.78 Å) and 1 Sr at 4.12 Å", "Mg1": "4 Ag at 2.78 Å, 4 Mg at 3.14 Å and 4 Sr at 3.78 Å", "Mg2": "6 Ag (2 at 2.78 and 4 at 3.00 Å), 2 Mg at 3.14 Å and 4 Sr (2 at 3.57 and 2 at 3.74 Å)", "Ag1": "3 Mg (1 at 2.78 and 2 at 3.00 Å), 3 Ag (2 at 2.81 and 1 at 2.93 Å) and 4 Sr (1 at 3.34, 2 at 3.37 and 1 at 3.63 Å)", "Ag2": "1 Mg at 2.78 Å, 4 Ag (2 at 2.81, 1 at 2.85 and 1 at 2.93 Å) and 5 Sr (2 at 3.28, 1 at 3.53 and 2 at 3.66 Å)"}, "lowest_mixture_of_other_formulas": [{"formula": "MgAg", "space_group": "Pm-3m", "share_of_atoms": 0.429, "formation_energy_eV_per_atom": -0.211, "structure_is_from": "the Materials Project"}, {"formula": "SrAg2", "space_group": "Imma", "share_of_atoms": 0.429, "formation_energy_eV_per_atom": -0.287, "structure_is_from": "the Materials Project"}, {"formula": "SrAg", "space_group": "Pnma", "share_of_atoms": 0.143, "formation_energy_eV_per_atom": -0.289, "structure_is_from": "the Materials Project"}], "energy_above_that_mixture_meV_per_atom": 41}, "structure": {"cell": {"a": 4.772, "b": 9.831, "c": 14.095}, "sites": [["Sr", "2a", 0, 0, 0], ["Sr", "4i", 0, 0, 0.292], ["Mg", "2d", 0.5, 0, 0.5], ["Mg", "4h", 0, 0.2076, 0.5], ["Ag", "8l", 0, 0.2855, 0.1289], ["Ag", "8l", 0, 0.3549, 0.3312]], "relaxed_in": "r²SCAN", "before_relaxation": {"source": "a calculated one from the Alexandria database", "space_group": "Immm", "cell": {"a": 4.819, "b": 9.926, "c": 14.17}, "sites": [["Sr", "2a", 0, 0, 0], ["Sr", "4i", 0, 0, 0.293], ["Mg", "2d", 0.5, 0, 0.5], ["Mg", "4h", 0, 0.2103, 0.5], ["Ag", "8l", 0, 0.2859, 0.1269], ["Ag", "8l", 0, 0.3557, 0.3312]]}}, "notes_on_the_results": {"notes": ["No lower state came from starting with parallel spins."]}, "run_times": {"relaxation_and_ground_state": ["The learned potential PET-MAD, first guess at the structure, which DFT may not use (14 atoms): 12 s on 4 vCPUs (AMD EPYC).", "r²SCAN single point, 4 runs (14 atoms): from 20 s (96 k-points, light settings) to 50 s (45 k-points, spin-polarised) on 4 vCPUs (Intel Xeon), summing to 2.6 min.", "r²SCAN single point (14 atoms, 288 k-points): 21 s on 16 vCPUs (Intel Xeon).", "r²SCAN relaxation, 2 runs (14 atoms): 27 s (135 k-points, 5 steps) and 29 s (288 k-points, 4 steps) on 16 vCPUs (Intel Xeon).", "r²SCAN single point with band energies (14 atoms, 135 k-points, bands at 148 k-points): 28 s on 16 vCPUs (Intel Xeon).", "Together these used 39 vCPU-minutes."]}}